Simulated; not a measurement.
{"title": "Diffusion of H through NbSi₂, as an interstitial", "series": ["H in silicides, between the sites", "Light impurities in NbSi₂, between the sites"], "method": "Plane-wave PAW DFT in VASP 6.6.1, in a neutral periodic cell of the ideal crystal, of fixed size, with no spin–orbit coupling. The supercells have no spin, though PBEsol tested the guest's main structures for a moment. The learned potentials PET-OMat-S 1.0 and PET-MAD-S 1.6 proposed structures and shaped the optimiser's steps, and give none of the values. r²SCAN relaxed them with quicker settings: a coarse 2×2×2 k-mesh, a smearing of 0.2 eV, a cutoff of 400 eV, and softer PAW datasets, some with fewer semicore shells. Those also gave the guest's force constants, by central differences with the host held still. Its final energies are single points at 500 eV, with the recommended or harder datasets, on a 5×4×4 mesh in the coarse mesh's density (Harris's energy), extrapolated from a smearing of 0.1 eV to none. For those each structure was given any symmetry that it had within 0.1 Å, and stretched to those datasets' lattice, which was relaxed at 800 eV. r²SCAN+rVV10, PBEsol and RPBE gave single points at those structures on the coarse mesh, stretched to each one's own lattice (for r²SCAN+rVV10 only to first order, by the pressure), and take r²SCAN's correction for the mesh and its force constants. Each relaxed its own gases and elements.", "search": "Between them the potentials found 12 forms and tried 92 paths. r²SCAN's runs on those that could matter numbered 31 for single points, 5 for relaxations and 9 for searches for saddles. Each new saddle that converged was followed down to its ends. Twenty random cases were searched again, harder and from another seed but with the same potentials. They gave no path that was over 0.02 eV (1%) lower. The guest may push out a host atom that stays near, but the crystal has no other defect. In a real film, grain boundaries are often much faster than the lattice.", "definitions": "A migration barrier is the highest saddle of the lowest path found on which the guest can travel without end in those directions, over its lowest form. Directions are on the conventional cell's three axes. The diffusivity is a lone interstitial's, from harmonic transition-state theory for each hop found, summed over the crystal's network of them. It counts only the guest's own vibrations, and leaves out the host's, tunnelling, recrossing, expansion, melting and changes of phase. The theory fails where a barrier is under a few kT, and an error of 0.1 eV is 0.75 decades at 400 °C. The activation energy and D₀ are those of the tangent to ln D against 1/kT. The permeability is the interstitials' steady flux times a film's thickness, with 1 bar of each named gas on one side and no guest on the other. It assumes a dilute solution, surfaces in equilibrium with the gases, and that no compound of the guest forms, so under a reactive gas it's only a coefficient, to be scaled down to the guest's real activity. A relaxation volume is the defect's swelling of the crystal at a fixed shape: the rise in the cell's pressure times its volume, over the bulk modulus for an even scaling of the perfect crystal. A free crystal's can differ much where the crystal is anisotropic or its atoms shift under pressure, and a small one even in sign. The strain energy is roughly what the even swelling would release, and hasn't been taken off.", "known_errors": "The main method was set against measurements of hydrogen in compounds: 1 of its activation energies was off by 22% (0.10 eV too high). That had too few cases for a verdict. Any other quantity here is unchecked. In tests, a still finer mesh moved barriers by up to 0.04 eV (3%) in eight cases, harder datasets at 600 eV by up to 0.01 eV (1%) in six, and a self-consistent density by as much in five. The fine mesh's own correction can be 0.2 eV (about 10%), so the path that the coarse one chose may not be quite the lowest. The cell's size wasn't tested. Relaxation volumes come from the coarse mesh, and were up to 12% off for five interstitials, and probably about 20% for copper's vacancy, though one doubtful test gave 50%. A hop that seemed to lie well under the highest had only one single point, which can miss its top.", "host": {"name": "NbSi₂", "structure": "CrSi₂ type", "space_group": "P6_222 (180)", "r²SCAN lattice constants, Å": [4.794, 4.794, 6.579], "r²SCAN bulk modulus, under a uniform stretch with no relaxation, GPa": 185, "supercell": "162 sites, about 13 Å or more from their images", "formation energy, eV per atom": {"r²SCAN": -0.53, "r²SCAN+rVV10": -0.56, "PBEsol": -0.66, "RPBE": -0.53}, "r²SCAN mean Bader charges, e": {"Nb": 0.88, "Si": -0.44}}, "traps": "In r²SCAN, the Nb vacancy binds this guest by 0.50 eV. In r²SCAN, the Si vacancy binds this guest by 0.87 eV. Such traps lower the effective diffusivity, but not the steady permeation by interstitials.", "values": {"migration barrier along [0 0 1], eV": {"static": {"r²SCAN": 0.44, "r²SCAN+rVV10": 0.45, "PBEsol": 0.49, "RPBE": 0.43}, "with zero-point energies": {"r²SCAN": 0.43, "r²SCAN+rVV10": 0.44, "PBEsol": 0.46, "RPBE": 0.42}}, "migration barrier in all three dimensions, eV": {"static": {"r²SCAN": 0.53, "r²SCAN+rVV10": 0.53, "PBEsol": 0.49, "RPBE": 0.49}, "with zero-point energies": {"r²SCAN": 0.5, "r²SCAN+rVV10": 0.5, "PBEsol": 0.48, "RPBE": 0.46}}, "agreement": "r²SCAN, r²SCAN+rVV10, PBEsol and RPBE put the lowest static barrier from 0.43 to 0.49 eV, a spread of 14% of r²SCAN's value.", "diffusivity in the fastest direction": {"direction, in r²SCAN at 400 °C": "along [0 0 1]", "log₁₀ D, with D in m²/s": {"100 °C": {"r²SCAN": -12.6, "r²SCAN+rVV10": -12.7, "PBEsol": -12.8, "RPBE": -12.3}, "400 °C": {"r²SCAN": -9.5, "r²SCAN+rVV10": -9.6, "PBEsol": -9.7, "RPBE": -9.4}, "800 °C": {"r²SCAN": -8.0, "r²SCAN+rVV10": -8.1, "PBEsol": -8.2, "RPBE": -7.9}}, "activation energy at 400 °C, eV": {"r²SCAN": 0.53, "r²SCAN+rVV10": 0.54, "PBEsol": 0.53, "RPBE": 0.51}, "log₁₀ D₀ at 400 °C, with D₀ in m²/s": {"r²SCAN": -5.5, "r²SCAN+rVV10": -5.6, "PBEsol": -5.7, "RPBE": -5.6}}, "diffusivity in the slowest direction": {"direction, in r²SCAN at 400 °C": "within the (0 0 1) plane", "log₁₀ D, with D in m²/s": {"100 °C": {"r²SCAN": -13.0, "r²SCAN+rVV10": -13.1, "PBEsol": -13.0, "RPBE": -12.6}, "400 °C": {"r²SCAN": -10.0, "r²SCAN+rVV10": -10.1, "PBEsol": -10.1, "RPBE": -9.9}, "800 °C": {"r²SCAN": -8.7, "r²SCAN+rVV10": -8.7, "PBEsol": -8.7, "RPBE": -8.6}}, "activation energy at 400 °C, eV": {"r²SCAN": 0.48, "r²SCAN+rVV10": 0.49, "PBEsol": 0.5, "RPBE": 0.46}, "log₁₀ D₀ at 400 °C, with D₀ in m²/s": {"r²SCAN": -6.4, "r²SCAN+rVV10": -6.4, "PBEsol": -6.4, "RPBE": -6.4}}, "r²SCAN's diffusivity of deuterium over that of H": {"100 °C": 0.75, "400 °C": 0.74, "800 °C": 0.73}, "log₁₀ of the permeability in the fastest direction, in atoms m⁻¹ s⁻¹": {"under H₂": {"100 °C": {"r²SCAN": 1.9, "r²SCAN+rVV10": 2.2, "PBEsol": 4.3, "RPBE": 0.7}, "400 °C": {"r²SCAN": 9.7, "r²SCAN+rVV10": 9.9, "PBEsol": 11.0, "RPBE": 9.0}, "800 °C": {"r²SCAN": 13.4, "r²SCAN+rVV10": 13.6, "PBEsol": 14.2, "RPBE": 13.0}}}}, "the lowest form, in r²SCAN": {"form": "The guest lies 1.73 Å from the nearest site, which is one of Si.", "guest's nearest atoms' distances, Å": {"Si": [1.87, 1.87], "Nb": [1.91, 1.91]}, "guest's Bader charge, e": -0.6, "guest's Bader volume, Å³": 4.2, "quanta of the guest's vibrations, meV": [86, 137, 175], "relaxation volume, Å³": 2.3, "strain energy of the fixed cell, eV": 0.0, "atoms around the guest (x y z from it, Å)": "Si -1.38 -0.48 1.15; Si 1.38 -0.48 -1.15; Nb -1.22 0.99 -1.09; Nb 1.22 0.99 1.09; Si -1.29 -1.78 -1.12; Si 1.29 -1.78 1.12; Si -1.14 2.44 1.11; Si 1.14 2.44 -1.11; Nb 0.00 -1.09 -3.29; Nb 0.00 -1.09 3.29"}, "the highest saddle for travel along [0 0 1], in r²SCAN": {"on a hop in which": "the guest moves 1.16 Å", "form": "The guest lies 1.31 Å from the nearest site, which is one of Si.", "guest's nearest atoms' distances, Å": {"Si": [1.64, 1.68], "Nb": [1.82]}, "guest's Bader charge, e": -0.78, "guest's Bader volume, Å³": 4.8, "quanta of the guest's vibrations across the path, meV": [169, 209], "relaxation volume, Å³": 3.6, "strain energy of the fixed cell, eV": 0.0, "atoms around the guest (x y z from it, Å)": "Si -1.28 0.55 -0.86; Si 0.21 -0.24 1.65; Nb 1.35 -0.99 -0.72; Si 1.33 1.80 -0.72; Si -1.13 -2.42 -0.72; Si 0.13 2.38 1.48; Nb -2.28 1.10 1.50; Nb 2.54 1.09 1.49; Si 1.27 0.44 -2.91; Si -2.27 -1.74 1.49; Nb -1.08 -0.99 -2.92; Nb 0.14 -3.06 1.49; Nb -1.07 3.18 -0.71; Si 2.55 -1.76 1.49"}, "the highest saddle for travel in all three dimensions, in r²SCAN": {"on a hop in which": "the guest moves 1.31 Å", "form": "The guest lies 1.54 Å from the nearest site, which is one of Si.", "guest's nearest atoms' distances, Å": {"Si": [1.71, 1.82, 2.02], "Nb": [1.82]}, "guest's Bader charge, e": -0.68, "guest's Bader volume, Å³": 4.2, "quanta of the guest's vibrations across the path, meV": [127, 201], "relaxation volume, Å³": 2.7, "strain energy of the fixed cell, eV": 0.0, "atoms around the guest (x y z from it, Å)": "Si 0.61 -1.38 0.79; Nb 0.61 1.53 0.78; Si -0.64 0.82 -1.50; Si -1.85 0.10 0.81; Nb 1.79 -0.56 -1.42; Si -0.62 -1.89 -1.44; Si 0.54 0.09 2.97; Si 3.08 0.09 0.77; Si 1.81 2.30 -1.43; Nb -1.81 -2.64 0.77; Nb -3.00 -0.56 -1.42"}, "path": {"about": "These hops can be repeated without end, with any steps between forms that differ by under 0.35 Å, which are taken to have no barrier and aren't listed. Energies here are r²SCAN's with the quicker settings, which can be 0.1 eV or more off, over form A, which is the lowest. A form with no energy wasn't fully relaxed in DFT, and its shape may be a learned potential's.", "forms": {"A": {"energy, eV": 0.0, "form": "The guest lies 1.73 Å from the nearest site, which is one of Si.", "guest's nearest atoms' distances, Å": {"Si": [1.87, 1.87], "Nb": [1.91, 1.91]}}, "B": {"energy, eV": 0.42, "form": "The guest lies 1.42 Å from the nearest site, which is one of Si.", "guest's nearest atoms' distances, Å": {"Si": [1.65, 1.68], "Nb": [1.83]}}, "C": {"energy, eV": 0.43, "form": "The guest lies 1.32 Å from the nearest site, which is one of Si.", "guest's nearest atoms' distances, Å": {"Si": [1.64, 1.66], "Nb": [1.82]}}, "D": {"energy, eV": 0.32, "form": "The guest lies 1.43 Å from the nearest site, which is one of Si.", "guest's nearest atoms' distances, Å": {"Si": [1.66, 1.66], "Nb": [1.84]}}}, "hops": [{"from": "A", "to": "B", "in which": "the guest moves 1.17 Å", "top, eV": 0.43}, {"from": "C", "to": "D", "in which": "the guest moves 1.16 Å", "top, eV": 0.43}, {"from": "D", "to": "C", "in which": "the guest moves 1.16 Å", "top, eV": 0.43}, {"from": "B", "to": "A", "in which": "the guest moves 1.17 Å", "top, eV": 0.43}]}, "run_times": ["a perfect crystal, relaxed in r²SCAN in VASP, 4 runs (1 to 9 atoms): 56 to 686 s each on 32 vCPUs (AMD EPYC, Intel Xeon).", "a perfect crystal, relaxed in PBEsol in VASP, 3 runs (1 to 9 atoms): 35 to 513 s each on 32 vCPUs (AMD EPYC).", "a perfect crystal, relaxed in RPBE in VASP, 3 runs (1 to 9 atoms): 33 to 371 s each on 32 vCPUs (AMD EPYC, Intel Xeon).", "a perfect crystal, relaxed in r²SCAN+rVV10 in VASP, 3 runs (1 to 9 atoms): 77 to 641 s each on 32 vCPUs (AMD EPYC).", "a reference gas, relaxed in r²SCAN in VASP, with its vibrations (2 atoms): 197 s on 16 vCPUs (AMD EPYC).", "a reference gas, relaxed in PBEsol in VASP, with its vibrations (2 atoms): 195 s on 16 vCPUs (AMD EPYC).", "a reference gas, relaxed in RPBE in VASP, with its vibrations (2 atoms): 90 s on 16 vCPUs (AMD EPYC).", "a reference gas, relaxed in r²SCAN+rVV10 in VASP, with its vibrations (2 atoms): 550 s on 16 vCPUs (AMD EPYC).", "single points in r²SCAN and r²SCAN+rVV10 in VASP, with Bader charges by critic2, and r²SCAN's levels on the fine mesh, 7 runs (162 to 163 atoms): 4,396 to 15,065 s each on 32 vCPUs (AMD EPYC).", "a PBEsol single point in VASP, on the coarse mesh, 7 runs (162 to 163 atoms): 1,314 to 2,306 s each on 16 vCPUs (AMD EPYC, Intel Xeon).", "a RPBE single point in VASP, on the coarse mesh, 7 runs (162 to 163 atoms): 1,156 to 1,938 s each on 16 vCPUs (AMD EPYC, Intel Xeon).", "a search for forms and paths with the learned potential PET-OMat-S 1.0, which only proposes structures (163 atoms): 1,224 s on 8 vCPUs (AMD EPYC).", "a search for forms and paths with the learned potential PET-MAD-S 1.6, which only proposes structures (163 atoms): 1,107 s on 8 vCPUs (AMD EPYC).", "the choice of the next runs, with any further paths from the learned potential PET-OMat-S 1.0, 9 runs: 1 to 31 s each on 4 vCPUs (AMD EPYC, Intel Xeon).", "a r²SCAN single point in VASP, to screen a proposed structure, 31 runs (163 atoms): 807 to 3,247 s each on 16 vCPUs (AMD EPYC, Intel Xeon).", "a r²SCAN relaxation in VASP, with the guest's force constants, 5 runs (163 atoms): 4,369 to 5,044 s each on 32 vCPUs (AMD EPYC).", "a r²SCAN search for a saddle in VASP, with the guest's force constants and a descent to its ends, 8 runs (163 atoms): 5,307 to 16,170 s each on 32 vCPUs (AMD EPYC, Intel Xeon).", "a r²SCAN search for a saddle in VASP, from an elastic band, with the guest's force constants and a descent to its ends (163 atoms): 14,107 s on 32 vCPUs (AMD EPYC).", "PBEsol single points in VASP, with and without spin, 2 runs (163 atoms): 3,051 to 3,393 s each on 16 vCPUs (AMD EPYC)."]}